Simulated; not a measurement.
{"what": "The passage of one Ni atom through monolayer 1H-TaS₂ with one Ta vacancy.", "series": ["Metals through monolayer 1H-TaS₂ with one Ta vacancy (the metal changes)", "Ni through openings in monolayer 1H-TaS₂ (the opening changes)", "Ni through sheets with one metal vacancy (the sheet changes)"], "method": "Plane-wave PAW DFT in our DFT code, with a smooth cutoff about 480 eV, Gaussian smearing of 0.1 eV, a dipole correction and a search for lower electronic states at each minimum and top. Structures, and every value that names no other method, are from rev-vdW-DF2 on a shifted 2×2 k-mesh, at its own lattice constant. The values of r²SCAN+rVV10, RPBE are single points at those structures, and not their own minima or saddles. RPBE has no dispersion. In our tests r²SCAN+rVV10 made cells of this sheet magnetic with no guest, which is probably false and makes that method's values noisy. Each value under energies includes the change that rev-vdW-DF2 gave on a shifted 4×4 k-mesh. The periodic cell is neutral, with one guest, and the sheet free-standing, with no substrate, metal film or field. Energies are static, with no zero-point or thermal terms, and with collinear spin and no spin–orbit coupling.", "search": "The learned potential PET-MAD-S 1.6 proposed the structures: it dropped the atom on up to ten spots of each face (or of one, where they're alike) and put it at 16 random places in the sheet, all within 2.5 Å of the defect's middle, and relaxed 8 ways through, of which 1 had its minima relaxed in DFT. The minima and tops given here were then relaxed in rev-vdW-DF2, with every atom free and the cell fixed, the tops by a climbing elastic band. The atom was also dropped into the widest channel, and straight over the potential's best landing, in rev-vdW-DF2 itself. The path is the lowest over all those hops, which may be joined through copies by symmetry. Hops that looked far lower than the highest weren't climbed. No path was tried on which the atom stays behind in place of one of the sheet's, so a lower route may exist. The landings and the path were chosen on the coarser k-mesh. In choosing the deepest minimum, one more within 0.15 eV of the lowest was also compared on the finer one.", "lab_check": "The barriers are unchecked, as we found no measured one for a metal's passage through a known opening. Against related measurements, mostly on supported sheets or bulk crystals, r²SCAN+rVV10 missed two of our marks. Taking a top under the free atom's energy plus 0.3 eV as passable, it gave 4 of 5 reported outcomes (3 of them inferred with DFT's help), but not the only one that was blocked, Au at bilayer silica. For K on graphene it gave a binding 46% (0.46 eV) stronger, and a height just over 7% lower, than those on graphite, against marks of 25% and 7%. It met our marks on 6 bond lengths in graphene's holes (1.2% off on average; 4 are EXAFS fits of N-doped carbon powders) and on adatoms' sites and magnetism (5 of 6 right, but not Co's site).", "known_errors": "The search can miss a lower path or minimum. A second one, with other random starts and twice the effort, moved 5 of 58 random cases' barriers by over 0.1 eV: one down by 0.4 eV (53%), and four up by 8 to 14%. Another learned potential led DFT to a barrier over 0.1 eV lower in 2 of 27 (by 4 to 5%), and to such a deeper minimum in 1 of 28 (by 7% of its binding). Cells about twice as large moved 10 barriers by 0.05 eV on average (1.5% of their mean, but 45% of the smallest), and their binding energies by up to 7%, though the cases that depend most on the k-mesh weren't among them. In 4 cases VASP, on the same structures, differed by up to 0.02 eV in the barrier (at most 8%) and up to 0.13 eV in the binding energy (29% of that one).", "definitions": "A minimum counts if the guest has pulled none of the sheet's atoms from its place and lies within 3.3 Å of the defect's axis, or else only where no other was found. A landing is the lowest such one that an atom dropped from that side relaxed into, which can lie within the sheet, or at which the proposed paths stopped at over 2.1 Å from the middle on that side, if the way from there has the same top. A barrier is the path's top over that landing, so it leaves out the energy to get away again afterwards. The binding energy is the free atom's and the empty sheet's, less that of the deepest minimum that counts, which needn't lie on the path. A height is over the sheet's middle plane, as that lies about the atom. The solid metal is fcc Ni.", "empty_sheet": {"cell": "S32Ta15", "unstrained_lattice_constant_A": 3.325, "faces_are_alike": true, "widest_straight_channel_radius_to_the_nuclei_A": 1.86, "cell_moment_muB": {"rev-vdW-DF2": 0.0, "r²SCAN+rVV10": 0.96, "RPBE": 0.0}, "work_function_of_the_upper_face_eV": 5.86, "about": "This is the lowest form that was found from starts near the plain cut. One whose atoms have hopped to other sites could be lower.", "largest_move_as_the_opening_relaxed_A": 0.86}, "free_atom_moment_muB": {"rev-vdW-DF2": 2.0, "r²SCAN+rVV10": 2.0, "RPBE": 2.0}, "outcome": "In rev-vdW-DF2 the opening holds the atom 3.1 eV more tightly than the perfect sheet does, so getting away costs more than passing.", "energies": {"barrier_from_above_eV": {"rev-vdW-DF2": 0.16, "r²SCAN+rVV10": 0.27, "RPBE": 0.17}, "binding_energy_eV": {"rev-vdW-DF2": 7.43, "r²SCAN+rVV10": 7.53, "RPBE": 6.7}, "top_over_the_free_atom_eV": {"rev-vdW-DF2": -7.16, "r²SCAN+rVV10": -7.15, "RPBE": -6.32}, "top_over_the_deepest_minimum_eV": {"rev-vdW-DF2": 0.27, "r²SCAN+rVV10": 0.38, "RPBE": 0.38}, "deepest_minimum_over_the_solid_metal_eV": {"rev-vdW-DF2": -2.55}, "top_over_the_solid_metal_eV": {"rev-vdW-DF2": -2.28}, "deepest_minimum_over_an_adatom_on_the_perfect_sheet_eV": {"rev-vdW-DF2": -3.13, "r²SCAN+rVV10": -3.54, "RPBE": -3.25}, "top_over_an_adatom_on_the_perfect_sheet_eV": {"rev-vdW-DF2": -2.85, "r²SCAN+rVV10": -3.16, "RPBE": -2.87}}, "agreement": {"barrier_from_above": "The 3 functionals span 0.11 eV (69% of rev-vdW-DF2's value), and agree on the sign.", "binding_energy": "The 3 functionals span 0.83 eV (11% of rev-vdW-DF2's value), and agree on the sign.", "top_over_the_free_atom": "The 3 functionals span 0.84 eV (12% of rev-vdW-DF2's value), and agree on the sign."}, "landing_from_above": {"height_A": 0.24, "nearest_neighbours_A": {"S": [2.25, 2.25, 2.25, 2.25, 2.25], "Ta": [2.79, 2.79]}, "guest_hirshfeld_moment_muB": 0.0, "guest_bader_charge_e": 0.4, "sheet_bonds_opened": ["S–S from 2.13 to 3.04 Å"], "largest_move_of_a_sheet_atom_A": 1.03, "cell_moment_muB": {"rev-vdW-DF2": 0.0, "r²SCAN+rVV10": 0.66, "RPBE": 0.0}, "work_function_of_the_upper_face_eV": 5.94}, "deepest_minimum": {"height_A": 0.24, "nearest_neighbours_A": {"S": [2.25, 2.25, 2.29, 2.29, 2.46], "Ta": [2.92, 2.92]}, "guest_hirshfeld_moment_muB": 0.0, "guest_bader_charge_e": 0.44, "sheet_bonds_opened": ["S–S from 2.12 to 3.29 Å", "S–S from 2.13 to 3.06 Å"], "largest_move_of_a_sheet_atom_A": 1.34, "cell_moment_muB": {"rev-vdW-DF2": 0.0, "r²SCAN+rVV10": 1.01, "RPBE": 0.0}, "work_function_of_the_upper_face_eV": 6.06}, "top_of_the_path": {"height_A": 0.0, "nearest_neighbours_A": {"S": [2.28, 2.28, 2.28, 2.28, 2.51, 2.51], "Ta": [3.0, 3.01]}, "guest_hirshfeld_moment_muB": 0.0, "guest_bader_charge_e": 0.47, "sheet_bonds_opened": ["S–S from 2.12 to 3.00 Å"], "largest_move_of_a_sheet_atom_A": 0.79, "cell_moment_muB": {"rev-vdW-DF2": 0.0, "r²SCAN+rVV10": 1.47, "RPBE": 0.0}, "work_function_of_the_upper_face_eV": 5.93, "energy_of_bending_the_sheet_alone_eV": 0.67}, "path": {"about": "From above to below, in rev-vdW-DF2, without the finer mesh. Energies count from the landing from above, and the images' include the smearing's entropy.", "steps": [{"minimum_eV": 0.0, "height_A": 0.24, "nearest_neighbours_A": {"S": [2.25, 2.25, 2.25, 2.25, 2.25], "Ta": [2.79, 2.79]}}, {"hop": "climbed", "top_eV": 0.16, "images_height_A": [0.24, 0.01, -0.0, 0.0, -0.24], "images_eV": [0.0, -0.04, -0.04, 0.16, 0.02], "images_cell_moment_muB": [0, 0, 0, 0, 0]}, {"minimum_eV": 0.0, "height_A": -0.24, "nearest_neighbours_A": {"S": [2.25, 2.25, 2.25, 2.25, 2.25], "Ta": [2.79, 2.79]}}], "crosses_this_far_from_the_axis_A": 0.4}, "structures": {"about": "Cartesian positions in Å, from rev-vdW-DF2, of the guest and of 24 of the sheet's atoms about its way.", "cell": [[13.302, 0.0, 0.0], [-6.651, 11.52, 0.0], [0.0, 0.0, 17.0]], "empty": ["S 1.64 -0.95 1.35", "S 1.39 -0.86 -0.76", "Ta -1.85 3.03 -0.14", "S -0.05 1.65 0.78", "S 0.00 1.89 -1.33", "Ta 1.71 -3.12 0.14", "S 3.42 -3.91 1.66", "S 3.33 -3.81 -1.53", "Ta 3.54 0.04 0.10", "S 4.96 -0.98 -1.55", "Ta 1.81 3.04 -0.10", "S 3.31 1.97 1.58", "S 3.36 1.88 -1.58", "S -4.95 -0.94 1.52", "S -3.35 -3.88 1.56", "S -3.30 -3.82 -1.52", "Ta -3.27 -0.07 -0.10", "S -1.78 -1.04 1.64", "S -1.80 -1.02 -1.65", "S -3.28 1.90 1.48", "S -3.36 1.91 -1.67", "Ta -1.69 -2.81 0.10", "S -0.03 -3.86 1.66", "S 0.01 -3.79 -1.48"], "landing_from_above": ["Ni -0.62 0.36 0.21", "S 1.32 -0.76 0.39", "S 1.81 -1.04 -1.65", "Ta -1.73 2.91 0.12", "S -0.06 1.98 1.67", "S -0.05 1.86 -1.37", "Ta 1.76 -3.12 -0.21", "S 3.32 -3.78 1.52", "S 3.45 -3.94 -1.69", "Ta 3.58 0.04 -0.22", "S 5.14 -1.02 -1.69", "Ta 1.67 2.88 0.08", "S 3.31 1.82 1.53", "S 3.28 1.98 -1.62", "S -5.04 -0.97 1.63", "S -3.32 -3.82 1.63", "S -3.31 -3.80 -1.49", "Ta -3.38 0.05 0.12", "S -1.75 -0.94 1.67", "S -1.64 -0.88 -1.37", "S -3.40 1.96 1.68", "S -3.34 1.93 -1.48", "Ta -1.66 -2.89 0.08", "S 0.08 -3.78 1.53", "S -0.08 -3.82 -1.62"], "deepest_minimum": ["Ni -0.41 0.24 0.28", "S 1.53 -0.88 1.32", "S 1.96 -1.13 -1.93", "Ta -1.67 2.87 0.11", "S -0.04 1.96 1.69", "S 0.00 1.77 -1.36", "Ta 1.71 -2.79 -0.18", "S 3.27 -3.79 1.48", "S 3.39 -3.93 -1.63", "Ta 3.27 -0.08 -0.18", "S 5.09 -0.97 -1.63", "Ta 1.64 2.86 0.05", "S 3.31 1.84 1.49", "S 3.28 1.94 -1.59", "S -5.04 -0.95 1.63", "S -3.33 -3.85 1.59", "S -3.31 -3.83 -1.52", "Ta -3.32 0.01 0.11", "S -1.72 -0.95 1.69", "S -1.53 -0.88 -1.36", "S -3.39 1.96 1.63", "S -3.32 1.92 -1.46", "Ta -1.66 -2.86 0.05", "S 0.06 -3.78 1.49", "S -0.04 -3.81 -1.59"], "top_of_the_path": ["Ni 0.00 -0.42 0.00", "S 1.63 -0.97 1.50", "S 1.63 -0.97 -1.50", "Ta -1.79 3.02 0.00", "S 0.00 1.78 1.20", "S 0.00 1.78 -1.20", "Ta 1.67 -2.93 0.00", "S 3.34 -3.83 1.56", "S 3.34 -3.83 -1.56", "Ta 3.35 0.00 0.00", "S 4.96 -0.97 -1.57", "Ta 1.78 3.02 0.00", "S 3.30 1.91 1.57", "S 3.30 1.91 -1.57", "S -4.97 -0.97 1.57", "S -3.33 -3.83 1.56", "S -3.33 -3.83 -1.56", "Ta -3.35 0.00 0.00", "S -1.63 -0.97 1.51", "S -1.63 -0.97 -1.51", "S -3.31 1.91 1.57", "S -3.31 1.91 -1.57", "Ta -1.66 -2.92 0.00", "S 0.00 -3.85 1.57", "S 0.00 -3.85 -1.57"]}, "run_times": ["relaxation with rev-vdW-DF2 in our DFT code (3 atoms): 9 s on 8 vCPUs (AMD EPYC).", "starting structures, relaxed by the learned potential PET-MAD-S 1.6 (47 atoms): 48 s on 4 vCPUs (AMD EPYC).", "rev-vdW-DF2 relaxations in our DFT code, with searches for lower electronic states, 28 runs (47 to 48 atoms): 83 to 456 s each on 16 vCPUs (AMD EPYC).", "a search for resting places and paths, by the learned potential PET-MAD-S 1.6 (48 atoms): 523 s on 8 vCPUs (AMD EPYC).", "rev-vdW-DF2 climbing elastic band in our DFT code, with a search for lower electronic states at its top, 3 runs (48 atoms): 480 to 707 s each on 16 vCPUs (AMD EPYC, Intel Xeon).", "single points in our DFT code, with searches for lower electronic states, by rev-vdW-DF2, r²SCAN+rVV10, RPBE, 6 runs (1 to 48 atoms): 522 to 3,642 s each on 16 vCPUs (AMD EPYC, AMD EPYC 9755, Intel Xeon).", "single points in our DFT code, with searches for lower electronic states, by rev-vdW-DF2 (47 atoms): 721 s on 16 vCPUs (Intel Xeon).", "rev-vdW-DF2 relaxation of the solid metal in our DFT code (1 atoms): 10 s on 8 vCPUs (AMD EPYC)."]}